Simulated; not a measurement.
{"formula": "TiSiO4", "space_group": "F-43m", "property": "point defect", "of": {"defect": "Co on Ti's site"}, "method": {"name": "r²SCAN supercell at one k-point, searched from several starting structures in PBEsol, corrected for its size, and set against HSE06's band edges", "program": "VASP 6.6.1, with our DFT code for the band edges and the permittivity, and pydefect 0.10.1 for the correction", "known_error": "Twenty-nine levels of Ti to Cu, nearly all in tetrahedral semiconductors, were 0.2 eV from measured ones on average, but both in gaps of over 3.5 eV were 0.8 too high; formation energies were 0.5 eV off for Schottky and Frenkel pairs, nearly all in halides, and a like calculation of neutral oxygen vacancies was 0.8 eV off."}, "notes": ["Where Co has a partly filled d or f shell, its levels are less sure, since r²SCAN misplaces such a shell.", "The remaining notes are on the crystal's structure and ground state.", "In a wide-gap oxide of Ti, V, Nb, Ta, Mo or W, the gap in r²SCAN is typically 0 to 15% below the measured edge of absorption, by our tests."], "caution": "Some of these results are doubtful; see the notes after them.", "values": {"host_band_gap_eV": 5.86, "stable_charges": [0, -1, -2], "transition_levels": [{"charges": "0/-1", "above_valence_band_eV": 3.01, "below_conduction_band_eV": 2.85}, {"charges": "-1/-2", "above_valence_band_eV": 5.13, "below_conduction_band_eV": 0.72}], "formation_energy_with_fermi_level_at_valence_band_top_eV": {"+1": 2.23, "0": 1.75, "-1": 4.76, "-2": 9.89}, "formation_energy_with_fermi_level_in_mid_gap_eV": 1.75, "growth_for_these_energies": {"favours_the_defect": "most", "chemical_potentials_from_elements_at_0_K_eV": {"Co": -1.72, "Ti": -7.78}, "in_equilibrium_with": ["the phases into which the crystal would decompose, in its place", "O₂ gas at 1000 K and 1 bar", "solid TiO₂ from the Materials Project", "solid Co₃O₄ from the Materials Project"]}, "unpaired_electrons": {"0": 5, "-1": 4, "-2": 3}, "capture_of_a_carrier": {"charge_before": -1, "captures": "hole", "zero_phonon_line_eV": 3.01, "relaxation_energy_eV": 0.79, "mean_phonon_energy_meV": 106, "huang_rhys_factor": null, "classical_barrier_to_nonradiative_capture_eV": 1.55, "emission_peak_if_radiative_eV": 2.22, "emission_width_at_300_K_eV": 0.7}}, "structure": {"cell": {"a": 7.89}, "sites": [["Ti", "4a", 0, 0, 0], ["Si", "4c", 0.25, 0.25, 0.25], ["O", "16e", 0.1316, 0.1316, 0.1316]], "relaxed_in": "r²SCAN", "starting_structure": "a calculated one from the Alexandria database"}, "ground_state": {"method": "r²SCAN", "program": "our DFT code", "energy_above_hull_meV_per_atom": 85, "magnetic_order": "none"}, "notes_on_the_results": {"notes": ["Charges from +3 to −3 were calculated, in a supercell of 48 atoms whose images lie 11.2 Å apart. There, at one mean-value k-point, away from Γ, VASP relaxed 39 defect structures with PBEsol, and then, with r²SCAN, the best at each charge that the defect held. A relaxation stops, often at its first step in the second functional, once it is predicted to gain under 4 meV more in the first or 8 meV in the second, and that gain is counted. One that runs out of steps may have up to 50 meV left. The size correction (after Kumagai and Oba) uses a static permittivity of 4.7.", "Aligned by the mean electrostatic potential, HSE06's valence-band top lies 0.76 eV below r²SCAN's, and its conduction-band bottom 0.55 eV above r²SCAN's, whose gap is 4.55 eV with the supercell's settings. Unless it is said below, a deep level stays put while those edges move, so its depth changes by that edge's shift.", "No positive state was found to be stable in the gap (though the crossing (+1/0) lies only 0.48 eV inside the valence band).", "At a charge of −1, with four unpaired electrons and 80% of the atoms' spin on one Co, it has 4 O at 1.83 Å, where Ti had 4 O at 1.80 Å. At a charge of −2, with three unpaired electrons and 92% of the atoms' spin on one Co, it has 4 O at 1.92 Å, where Ti had 4 O at 1.80 Å. At a charge of 0, with five unpaired electrons and 68% of the atoms' spin on one Co, it has 4 O at 1.77 Å, where Ti had 4 O at 1.80 Å.", "These energies put the crystal 85 meV per atom above its competing phases of other formulas, so it is taken as level with them, which narrows the chemical potentials' range or fixes them.", "At a charge of −1 the defect can capture a hole from the valence-band top, which frees 3.01 eV. The atoms then move, by 3.5 amu^½ Å in mass-weighted distance, and give 0.79 eV to phonons, so the emission peaks at 2.22 eV. Of that relaxation, 0.36 eV is the correction for the cell's size, mostly for the ions' polarisation beyond it. The motion and its forces are only those within the cell. By the forces that set off that motion, the phonons' mean energy is 106 meV, and so the Huang–Rhys factor is 7.5. That makes the band 0.68 eV wide at half its height in the cold, and 0.70 eV at 300 K. The two states' parabolas cross 1.5 eV up, which is the classical barrier to capture without light. Any error in HSE06's gap passes into these energies. Stiff modes rule the phonons' mean energy, and far softer ones the atoms' motion, so that Huang–Rhys factor can't be trusted. This isn't the light of a transition within Co's own d or f shells, which wasn't calculated. The hole is taken from its band's edge, though by this method it first traps itself in this crystal, by 0.41 eV, which would lower the zero-phonon line by as much. In our tests in GaN, this method's emission peaks were 0.15 to 0.9 eV too low.", "With the Fermi level at the valence-band top, the formation energy is 20.26 eV at a charge of −3. By these runs that charge is never stable, and in a larger cell the defect may not keep it.", "O₂ is taken as no richer than at 1000 K and 1 bar, and all else is at 0 K. With the Fermi level less than 1.10 eV below the conduction-band bottom its energy is below zero, so it would form until it had pushed the Fermi level back. No growth is in equilibrium with so unstable a crystal. Its own atoms' chemical potentials are on average 0.08 eV higher than those that are used, and one element's may be many times that, which would shift the formation energies, but not the levels.", "The size correction reaches 1.6 eV, so the energy at a charge of −2 is less sure. By this method, the last electron at a charge of −2 is bound hardly more deeply, if at all, than one that traps itself in the perfect crystal, which gains 0.82 eV with its self-interaction avoided. So it may belong or pass to the host, and that charge may not be stable. Only the nearest neighbours are listed, so longer bonds may be left out. In such a compound of Ti, HSE06's gap may be too wide as well as too narrow, and the levels' depths err with it. The edges' error also passes into the formation energies of charged states, and of those with a shallow or localised carrier."]}, "run_times": {"this_property": ["Our DFT code, r²SCAN single point (6 atoms, 4×4×4 k-mesh): 4 s on 4 vCPUs (AMD EPYC).", "Our DFT code, HSE06 single point (6 atoms, 4×4×4 k-mesh): 13 s on 16 vCPUs (AMD EPYC).", "Our DFT code, r²SCAN single point with band energies (6 atoms, 6×6×6 k-mesh, bands at 4 k-points): 5 s on 4 vCPUs (AMD EPYC).", "Our DFT code, r²SCAN DFPT Γ-point phonons, permittivity and Born charges with their ground state (6 atoms, 4×4×4 k-mesh, further k-points of its own for the field's response): 20 s on 4 vCPUs (AMD EPYC).", "pydefect, finite-size charge corrections, 44 runs: 2 to 3 s each on 4 vCPUs (AMD EPYC), summing to 89 s.", "Its runs, timed or not, include those on the perfect crystal, and any on an element, but not those behind its hull of competing phases."]}}